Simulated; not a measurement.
{"formula": "Zr2TaSe6", "space_group": "C2/m", "property": "plasma frequency and Fermi velocity", "method": {"name": "r²SCAN+rVV10", "program": "The DFT code and BoltzTraP2 26.3.1", "known_error": "In our tests on 28 metals, its plasma frequencies missed the measured ones by 13% in the median and were mostly too high, most of all in the magnets Fe and FeSn, at 1.7 and 2.6 times the measured."}, "notes": ["BoltzTraP2 interpolated the bands from 770 irreducible k-points. The sums over the Fermi surface are at 300 K, without spin–orbit coupling. The plasma frequency is Drude's, unscreened. All electrons are taken to have one mean free path λ, which isn't calculated. Correlations that make electrons heavier are left out."], "values": {"plasma_frequency_eV": 2.62, "rms_fermi_velocity_1e5_m_per_s": 4.52, "resistivity_times_mean_free_path_1e-16_ohm_m2": 34.6, "lowest_plasma_frequency_eV": 0.99, "highest_plasma_frequency_eV": 3.54, "resistivity_times_mean_free_path_along_best_axis_1e-16_ohm_m2": 20.7, "resistivity_times_mean_free_path_along_worst_axis_1e-16_ohm_m2": 194}, "structure": {"cell": {"a": 16.545, "b": 3.672, "c": 7.676, "beta": 106.25}, "sites": [["Zr", "4i", 0.3345, 0, 0.6677], ["Ta", "2a", 0, 0, 0], ["Se", "4i", 0.1628, 0, 0.0746], ["Se", "4i", 0.1654, 0, 0.5855], ["Se", "4i", 0.4962, 0, 0.24]], "relaxed_in": "r²SCAN+rVV10", "starting_structure": "a calculated one from the Alexandria database"}, "ground_state": {"method": "r²SCAN+rVV10", "program": "dft", "energy_above_hull_meV_per_atom": 41, "magnetic_order": "none"}, "notes_on_the_results": {"notes": ["The plasma frequency is 3.54 eV along b, 2.66 at 23° from [101] and 0.99 at 18° from [10−1], with a root mean square of 2.62. On their own k-mesh, these sums have 0.32 states per eV and atom at the Fermi level.", "The resistivity times λ is 20.7 × 10⁻¹⁶ Ω m² along b, 30.1 at 23° from [101] and 194 at 19° from [10−1], with a harmonic mean of 34.6."]}, "run_times": {"this_property": ["r²SCAN+rVV10 single point with band energies, 5 runs (9 atoms, 225 k-points): from 12 s (bands at 112 k-points) to 23 s (bands at 770 k-points) on 16 vCPUs (AMD EPYC), summing to 77 s.", "BoltzTraP2, band interpolation and Boltzmann transport, 3 runs (9 atoms, 3 bands): from 2 s (112 irreducible k-points) to 5 s (770 irreducible k-points) on 4 vCPUs (AMD EPYC), summing to 9 s.", "Together these used 21 vCPU-minutes."]}}